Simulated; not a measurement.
{"formula": "Sr2RhPtSn4", "space_group": "Amm2", "property": "Bader charges", "method": {"name": "r²SCAN, with Bader's analysis of the density", "program": "our DFT code", "known_error": "In our tests on over 100 crystals, our DFT code's and VASP's mean charges of an element differed by 0.01 e in the median, and by about 0.3 e at most, in perchlorates, where our DFT code's match a calculation with all the electrons."}, "notes": ["Sites are numbered by element in the order of the structure's list, and are given only where an element's atoms differ by 0.05 e or more.", "A Bader charge is not an oxidation state: in a salt it's usually smaller, and in an alloy it also counts how the atoms share the space.", "Our own script averages the atoms' charges, and gives any maximum of the density on a bond between two like atoms of a non-metal or metalloid to those atoms.", "Electrons between the atoms, as in an electride, count as an atom's unless the density has a maximum there.", "The values leave out spin–orbit coupling."], "structure": {"cell": {"a": 7.682, "b": 4.379, "c": 11.817}, "sites": [["Sr", "2a", 0, 0, 0], ["Sr", "2b", 0.5, 0, 0.1182], ["Rh", "2a", 0, 0, 0.2717], ["Pt", "2b", 0.5, 0, 0.8449], ["Sn", "4c", 0.1972, 0, 0.7134], ["Sn", "4c", 0.2956, 0, 0.4015]], "relaxed_in": "r²SCAN", "starting_structure": "a calculated one from the Open Quantum Materials Database"}, "values": {"mean_charges_e": {"Sr": 1.37, "Rh": -1.1, "Pt": -1.45, "Sn": -0.05}, "charges_of_unlike_sites_e": {"Sn1": -0.09, "Sn2": -0.01}, "mean_basin_volumes_Å3": {"Sr": 19.7, "Rh": 23.4, "Pt": 26.8, "Sn": 27.3}}, "ground_state": {"method": "r²SCAN", "program": "our DFT code", "energy_above_hull_meV_per_atom": 8, "magnetic_order": "none"}, "run_times": {"this_property": ["Our DFT code, r²SCAN single point with Bader charges (8 atoms, 540 k-points): 51 s on 4 vCPUs (AMD EPYC)."]}}